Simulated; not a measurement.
{"formula": "La3IrAl3Ge2", "space_group": "P-62m", "property": "optical response and colour of a metal", "method": {"name": "r²SCAN", "program": "dft", "known_error": "In our tests on 21 metals, its reflectance near 633 nm missed the measured one by 4 percentage points in the median, but by 19 to 28 in copper, TiN and AuAl₂, and in an earlier test by 38 in VN."}, "notes": ["The spectrum is that of independent particles, without local fields or spin–orbit coupling. The free electrons' damping isn't calculated, but taken as 0.1 eV. The transitions between bands are smeared by 0.1 eV, and their lifetimes, which would smooth peaks and dips, are left out.", "A reflectance is a flat surface's at normal incidence, and the colour is that of its mirror reflection in daylight. They and ε are means over polarisations. The film is free-standing and has that mean ε, and the sunlight is AM1.5G. The sphere is far smaller than the wavelength, and a value for a range is a mean over photon energy. The dip is the lowest clear local minimum from 390 to 750 nm, and its place is only rough.", "r²SCAN misplaces the f levels of La, so the transitions from or to them are unreliable.", "The lowest plasmon is taken as the first energy at which ε₁ rises through zero with an ε₂ under 2, or under 5 if that zero is sharp. The strongest peak of energy loss can lie far higher."], "values": {"unscreened_plasma_energy_of_free_electrons_eV": 2.45, "least_unscreened_plasma_energy_over_polarisations_eV": 2.18, "polarisation_of_plasmon_and_onset": "along c", "lowest_plasmon_eV": 0.56, "interband_onset_eV": null, "width_of_clear_window_above_plasmon_eV": 0.1, "reflectance_percent": {"450 nm": 52, "550 nm": 50, "633 nm": 49, "650 nm": 50}, "permittivity_at_633_nm": {"ε1": 11, "ε2": 21}, "dip_in_reflectance": {"wavelength_nm": 570, "reflectance_percent": 49}, "interband_ε2": {"0.5 eV": 5.8, "0.75 eV": 7.9, "1 eV": 16, "1.25 eV": 19, "1.5 eV": 20, "2 eV": 21, "3 eV": 21, "5 eV": 8.3}, "colour_CIELAB": {"L*": 76, "a*": -1, "b*": -2, "C*": 2}, "sunlight_absorbed_by_an_opaque_piece_percent": 50, "daylight_through_a_10_nm_film_percent": 19, "width_of_hyperbolic_range_eV": 0.03, "absorption_of_a_small_sphere_in_water_um2_per_um3": {"400 to 700 nm": 10, "700 to 1350 nm": 3.0}, "mean_interband_ε2_from_800_to_2500_nm": 14}, "structure": {"cell": {"a": 7.327, "c": 4.368}, "sites": [["La", "3f", 0.4112, 0, 0], ["Ir", "1a", 0, 0, 0], ["Al", "3g", 0.7841, 0, 0.5], ["Ge", "2d", "1/3", "2/3", 0.5]], "relaxed_in": "r²SCAN", "starting_structure": "a calculated one from the Alexandria database"}, "ground_state": {"method": "r²SCAN", "program": "dft", "energy_above_hull_meV_per_atom": 50, "magnetic_order": "none"}, "notes_on_the_results": {"notes": ["The free electrons' plasma energy is 2.45 eV (2.2 across c and 2.9 along c). The plasmon is given for light polarised along c, where the crystal conducts best. With the transitions between bands, the lowest plasmon lies at 0.56 eV, where that polarisation's ε₁ rises through zero and ε₂, with the free electrons' part, is 4.9. With such a loss a zero counts only if its width is under a fifth of its energy, and this one's width is 0.09 eV, which depends on the assumed damping. By axis, the lowest plasmons are: none under 8 eV (a zero at 0.40 eV is too damped) across c and 0.56 eV along c.", "Up to 8 eV, the mean ε₂ of the transitions between bands has a local peak of 27 at 1.7 eV. For light polarised along c, the ε₂ of the transitions between bands is already over 1 at 0.3 eV, the lowest energy that is looked at, so no onset is given. But it falls under 1 higher up. Counting only energies below 5 eV, it stays there longest from 0.33 eV, and that stretch ends at 0.67 eV. It stays under 1 from the plasmon up to 0.67 eV, which is a clear window of 0.10 eV.", "At 633 nm, depending on the polarisation, it reflects 51% across c and 46% along c, a contrast of 5 points.", "The absorption of a small sphere of it in water has no strong, clear peak between 0.5 and 5 eV, but rises to 61 μm² per μm³ by 5 eV. The sphere's plasmon needs ε₁ near −3.5 and a small ε₂.", "From 3.01 eV to 3.43 eV, ε₁ is negative for one polarisation and positive for another, and that is the widest of several such stretches. But to count as hyperbolic it has to be larger in size than ε₂ in both, and no such range is 0.05 eV wide. Within that stretch it comes nearest at 3.09 eV, where ε is −2.0 + 20i across c and 1.8 + 20i along c."]}, "run_times": {"this_property": ["r²SCAN single point with independent-particle optics (9 atoms, 360 k-points, 145 bands, k·p interpolation between the k-points): 81 s on 4 vCPUs (AMD EPYC)."]}}